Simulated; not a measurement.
{"formula": "Ag2CdZn3Ga2S8", "space_group": "P1", "property": "Seebeck coefficient against doping and temperature", "of": {"carriers": "holes"}, "method": {"name": "Boltzmann equation at a constant relaxation time, on r²SCAN's bands with spin–orbit coupling", "program": "The DFT code and BoltzTraP2 26.3.1"}, "notes": ["BoltzTraP2 interpolated the bands from 227 k-points that symmetry leaves distinct, and misses further points near the edges by about 1 meV.", "Each mass is that of one parabolic band with as many holes and the same conductivity or Seebeck coefficient.", "The values without an axis are for grains of all orientations side by side. In so low a symmetry the axes are the conductivity's principal ones, which are found anew at each doping and temperature.", "While one sign of carrier conducts, the coefficient depends on how the relaxation time changes with energy, and not on its length. The second set of values has scattering in proportion to the density of states, which in doped crystals missed measurements by more, nearly always falling short, and sometimes had the wrong sign.", "Doping only moves the Fermi level in the static crystal's bands, which is crude at 10²¹ per cm³. Phonon drag and polarons are left out, and whether the crystal can be so doped or so heated isn't calculated.", "The remaining notes are on the crystal's structure and ground state.", "r²SCAN puts Cu's and Ag's filled d levels too high, so such a compound's gap is typically 0.6 to 1.1 eV too narrow, and can close."], "caution": "Some of these results are doubtful; see the notes after them.", "structure": {"cell": {"a": 6.421, "b": 6.683, "c": 7.917, "alpha": 90.15, "beta": 90.03, "gamma": 89.86}, "sites": [["Ag", "1a", 0, 0, 0], ["Ag", "1a", 0.4882, 0.3203, 0.515], ["Cd", "1a", 0.9903, 0.4999, 0.2605], ["Zn", "1a", 0.4889, 0.8412, 0.2557], ["Zn", "1a", 0.4868, 0.833, 0.7584], ["Zn", "1a", 0.9888, 0.4995, 0.7581], ["Ga", "1a", 0.4896, 0.3445, 1.0032], ["Ga", "1a", 0.985, 0.9879, 0.5137], ["S", "1a", 0.3424, 0.9647, 0.5087], ["S", "1a", 0.3532, 0.5067, 0.775], ["S", "1a", 0.3851, 0.5047, 0.2431], ["S", "1a", 0.3915, 0.0129, 0.0058], ["S", "1a", 0.8438, 0.3524, 0.9934], ["S", "1a", 0.8523, 0.8547, 0.2726], ["S", "1a", 0.8528, 0.823, 0.7412], ["S", "1a", 0.8839, 0.3138, 0.5241]], "relaxed_in": "r²SCAN", "starting_structure": "a calculated one from the Materials Project"}, "values": {"net_doping_per_cm3": [1e+18, 1e+19, 1e+20, 1e+21], "seebeck_coefficient_microvolt_per_K": {"300 K": [566, 371, 197, 80], "600 K": [690, 493, 300, 131], "900 K": [749, 551, 354, 169]}, "seebeck_coefficient_with_scattering_by_density_of_states_microvolt_per_K": {"300 K": [467, 273, 110, 24], "600 K": [593, 395, 207, 60], "900 K": [664, 466, 271, 97]}, "seebeck_coefficient_by_axis_microvolt_per_K": {"best conducting": {"300 K": [531, 336, 168, 99], "600 K": [661, 463, 273, 148], "900 K": [767, 568, 371, 178]}, "second": {"300 K": [600, 403, 214, 73], "600 K": [696, 498, 303, 127], "900 K": [728, 529, 334, 172]}, "third": {"300 K": [600, 404, 225, 67], "600 K": [721, 523, 328, 115], "900 K": [753, 554, 357, 153]}}, "conductivity_over_relaxation_time_1e18_per_ohm_m_s": {"300 K": [0.02, 0.2, 1.8, 14], "600 K": [0.015, 0.15, 1.5, 12], "900 K": [0.012, 0.12, 1.1, 9.8]}, "conductivity_over_relaxation_time_by_axis_1e18_per_ohm_m_s": {"best conducting": {"300 K": [0.03, 0.29, 2.4, 15], "600 K": [0.017, 0.17, 1.6, 13], "900 K": [0.012, 0.12, 1.2, 11]}, "second": {"300 K": [0.017, 0.17, 1.7, 14], "600 K": [0.015, 0.15, 1.4, 12], "900 K": [0.012, 0.12, 1.1, 9.5]}, "third": {"300 K": [0.014, 0.14, 1.4, 14], "600 K": [0.014, 0.14, 1.4, 11], "900 K": [0.011, 0.11, 1.1, 8.9]}}, "fermi_level_below_the_valence_band_top_eV": {"300 K": [-0.1, -0.04, 0.03, 0.15], "600 K": [-0.28, -0.16, -0.03, 0.12], "900 K": [-0.49, -0.31, -0.13, 0.08]}, "conductivity_mass_in_electron_masses": {"300 K": [1.4, 1.4, 1.5, 2.0], "600 K": [1.8, 1.8, 1.9, 2.3], "900 K": [2.4, 2.4, 2.5, 2.9]}, "seebeck_mass_in_electron_masses": {"300 K": [1.8, 1.8, 2.0, 2.8], "600 K": [2.3, 2.3, 2.4, 2.5], "900 K": [2.4, 2.4, 2.4, 2.4]}, "highest_power_factor_over_relaxation_time_1e10_W_per_m_K2_s": {"300 K": 9.5, "600 K": 22, "900 K": 28}, "doping_at_that_power_factor_per_cm3": {"300 K": 7e+20, "600 K": 7e+20, "900 K": 9e+20}, "seebeck_coefficient_at_that_power_factor_microvolt_per_K": {"300 K": 94, "600 K": 157, "900 K": 177}, "with_a_coefficient_of_at_least_100_microvolt_per_K": {"highest_power_factor_over_relaxation_time_1e10_W_per_m_K2_s": {"300 K": 9.5}, "doping_at_that_power_factor_per_cm3": {"300 K": 6e+20}, "seebeck_coefficient_at_that_power_factor_microvolt_per_K": {"300 K": 100}}, "gap_of_these_bands_eV": 2.0}, "ground_state": {"method": "r²SCAN", "program": "dft", "energy_above_hull_meV_per_atom": 8, "magnetic_order": "none"}, "notes_on_the_results": {"notes": ["The bands have a gap of 2.00 eV, against a gap of 2.00 eV without spin–orbit coupling.", "Within 0.3 eV of their top, the valence bands have maxima at Γ (one valley), at Γ (one valley, 0.04 eV lower) and at Γ (one valley, 0.12 eV lower).", "The highest power factor is sought among the dopings of 10¹⁷ to 10²¹ per cm³ that give the coefficient the carriers' own sign, and leave the Fermi level within 0.5 eV of the gap. At 300 K its coefficient is under 100 μV/K in size, so the carriers' own conduction of heat would leave a poor thermoelectric."], "on_the_method": {"known_error": "In our only tests with gaps over 1 eV in r²SCAN, on three oxides and TiCoSb, whose gaps reach 2.2 eV, it fell short of all 14 measured coefficients, typically by a third."}}, "run_times": {"this_property": ["r²SCAN+SOC single point with band energies, 4 runs (16 atoms, 36 k-points): from 44 s (bands at 7 k-points) to 1.8 min (bands at 104 k-points) on 16 vCPUs (AMD EPYC), summing to 5.7 min.", "BoltzTraP2, band interpolation and Boltzmann transport (16 atoms, 18 bands, 227 irreducible k-points): 38 s on 4 vCPUs (AMD EPYC).", "BoltzTraP2, band interpolation and search for valleys (16 atoms, 18 bands, 227 irreducible k-points): 23 s on 4 vCPUs (AMD EPYC).", "Together these used 95 vCPU-minutes."]}}